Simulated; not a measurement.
{"formula": "LiMn2F7", "space_group": "C2/c", "property": "magnetic ground state among collinear orders", "method": {"name": "r²SCAN+U (U = 1.7 eV on Mn)", "program": "dft", "known_error": "On oxides and halides with a U in our tests, it told rightly whether a magnet has a net moment or is an antiferromagnet in 158 of 184, missed measured ordered moments by 0.3 μB on average, and gave an order to 10 of 11 that really have none. Its competing phases and elements may have used any of our builds. Put on one zero, their energies agreed within 0.13 meV per atom in nine of ten, but about one magnetic run in fifty ended in another state."}, "notes": ["The moments are spins alone, and a site's is that within a sphere whose radius is about 0.4 of its atom's shortest bond.", "A label such as F2 counts that element's sites, in the structure's order.", "In our tests on five chlorides and bromides, the gap in r²SCAN with a U was up to 1.5 eV too narrow. We have tested no fluoride, whose gap may be several eV too narrow."], "caution": "Some of these results are doubtful; see the notes after them.", "structure": {"cell": {"a": 16.83, "b": 4.736, "c": 5.66, "beta": 86.51}, "sites": [["Li", "4c", 0.25, 0.25, 0], ["Mn", "8f", 0.1047, 0.2427, 0.7083], ["F", "4e", 0, 0.5993, 0.25], ["F", "8f", 0.0721, 0.0568, 0.3941], ["F", "8f", 0.1403, 0.4462, 1.0284], ["F", "8f", 0.2062, 0.0974, 0.699]], "relaxed_in": "r²SCAN+U (U = 1.7 eV on Mn)", "starting_structure": "a calculated one from the Materials Project"}, "values": {"magnetic_order": "ferromagnetic", "kind_of_order_is_decided_in_this_method": false, "net_moment_μB_per_formula_unit": 8.0, "magnetisation_T": 0.83, "site_moments_μB": {"Mn": 3.29, "F2": 0.04, "F3": 0.04}, "list_of_orders": [{"order": "parallel spins", "energy_meV_per_magnetic_atom": 0}, {"order": "spins opposed in none of the Mn–Mn pairs at 3.53 Å, none at 3.65 Å, none at 3.73 Å and all at 5.30 Å", "energy_meV_per_magnetic_atom": 0.2}, {"order": "spins opposed in all of the Mn–Mn pairs at 3.53 Å, none at 3.65 Å, none at 3.73 Å and all at 5.30 Å", "energy_meV_per_magnetic_atom": 1.8}, {"order": "spins opposed in none of the Mn–Mn pairs at 3.53 Å, none at 3.65 Å, all at 3.73 Å and half at 5.30 Å", "energy_meV_per_magnetic_atom": 5.9}]}, "ground_state": {"method": "r²SCAN+U", "program": "dft", "energy_above_hull_meV_per_atom": 12}, "notes_on_the_results": {"notes": ["By their coarse meshes of k-points, the list's energies can be several meV off.", "The magnetic order is undecided, since the lowest states are too close to rank with confidence.", "This is the lowest state found from 22 collinear starts and from another calculation's result. The list's distances and energies, per Mn, are from rougher runs with fewer k-points, on one structure close to the final one. With the two compared states relaxed and with the full k-points, the best other state lies 0.2 meV per Mn higher. The gap depends on the order: in r²SCAN+U and on the same k-points, another state, with opposed spins and no net moment, has a gap that is 0.05 eV wider. In the rougher runs, an opposed order at +1.8 meV per Mn has a gap in r²SCAN+U that is 0.42 eV wider than parallel spins'. The list leaves out further states.", "Parallel spins end 5.9 meV per Mn lower from a later start than from an earlier one, which may come from another structure, other moments or another filling of the orbitals.", "The electrons with a U may settle in several states, and this is the lowest that a search found in this cell.", "The search for the ground state also went on from the structure and moments of another calculation of this crystal, which had ended lower than its usual starts, and whose times aren't counted here. That calculation began from its own structure, in space group C2/c, which may have been a measured one."]}}